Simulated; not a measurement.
{"formula": "Mg3Pd6Cu", "space_group": "P2_1/m", "property": "relaxed structure and formation energy", "method": {"name": "r²SCAN", "program": "dft", "known_error": "On alloys and other crystals with few anions or none in our tests, it missed measured formation enthalpies by 0.05 eV per atom and volumes by 1.5% on average. Its competing phases and elements may have used any of our builds. Put on one zero, their energies agreed within 0.13 meV per atom in nine of ten, but about one magnetic run in fifty ended in another state."}, "notes": ["A learned potential took the relaxation's first steps, and DFT finished it. No distortion of lower symmetry was looked for, except any that an order of spins or orbitals brings, so the crystal may be unstable against one.", "The hull is built from a list of measured and predicted phases of these elements, in the same method. Most of those were relaxed by a learned potential and then loosely by DFT, which in a few left the potential's cell as it was.", "In our tests the cohesive energies of 22 transition metals missed by 0.4 eV per atom on average, and a compound carries its elements' errors in proportion.", "The states at the Fermi level are averaged over about 0.1 eV.", "A label such as Mg1 counts that element's sites, in the structure's order.", "The formation energy is relative to hcp Mg, fcc Pd (ferromagnetic in r²SCAN, unlike the real metal; the moments lower that metal by about 10 meV per Pd atom) and fcc Cu.", "Our list of phases has no other structure of this formula, so none was compared."], "values": {"formation_energy_eV_per_atom": -0.511, "energy_above_hull_meV_per_atom": 32, "cohesive_energy_eV_per_atom": 3.87, "band_gap_eV": 0.0, "states_at_fermi_level_per_eV_per_atom": 0.24, "unenhanced_sommerfeld_coefficient_mJ_per_K2_per_mol_of_atoms": 0.57, "density_g_per_cm3": 8.59, "volume_Å3_per_atom": 14.98, "magnetic_order": "none", "dimensions_of_bonding": 3, "is_polar": false, "nearest_neighbours_Å": {"Mg–Pd": 2.57, "Pd–Cu": 2.57, "Pd–Pd": 2.71}, "neighbours": {"Mg1": "9 Pd at 2.64 to 2.98 Å, 2 Mg at 3.00 Å and 1 Cu at 3.01 Å", "Mg2": "11 Pd at 2.67 to 2.88 Å and 1 Mg at 3.13 Å", "Mg3": "8 Pd at 2.57 to 2.75 Å, 1 Cu at 2.98 Å and 3 Mg (2 at 3.00 and 1 at 3.13 Å)", "Pd1": "5 Mg at 2.64 to 2.75 Å, 1 Cu at 2.67 Å and 6 Pd at 2.72 to 3.08 Å", "Pd2 and Pd5": "3 Cu at 2.57 to 2.68 Å, 4 Mg at 2.67 to 2.81 Å and 5 Pd at 2.80 to 3.08 Å", "Pd3": "4 Mg (1 at 2.57, 2 at 2.67 and 1 at 2.72 Å), 1 Cu at 2.58 Å and 7 Pd at 2.71 to 3.02 Å [anticuboctahedron]", "Pd4": "8 Pd at 2.71 to 2.81 Å and 4 Mg (1 at 2.80, 2 at 2.88 and 1 at 2.98 Å) [anticuboctahedron]", "Pd6": "7 Mg at 2.70 to 2.81 Å and 5 Pd at 2.72 to 3.02 Å", "Cu": "8 Pd at 2.57 to 2.68 Å, 2 Cu at 2.92 Å and 2 Mg at 2.98 and 3.01 Å [distorted anticuboctahedron]"}, "lowest_mixture_of_other_formulas": [{"formula": "MgPd2", "space_group": "Pnma", "share_of_atoms": 0.6, "formation_energy_eV_per_atom": -0.587, "structure_is_from": "the Materials Project"}, {"formula": "MgPd2Cu", "space_group": "Fm-3m", "share_of_atoms": 0.4, "formation_energy_eV_per_atom": -0.477, "structure_is_by_analogy": true}], "energy_above_that_mixture_meV_per_atom": 32}, "structure": {"cell": {"a": 7.469, "b": 4.455, "c": 9.524, "beta": 108.99}, "sites": [["Mg", "2e", 0.0473, 0.25, 0.391], ["Mg", "2e", 0.2788, 0.25, 0.9888], ["Mg", "2e", 0.8562, 0.25, 0.7836], ["Pd", "2e", 0.1626, 0.25, 0.6844], ["Pd", "2e", 0.3567, 0.25, 0.2984], ["Pd", "2e", 0.5637, 0.25, 0.8686], ["Pd", "2e", 0.6539, 0.25, 0.1785], ["Pd", "2e", 0.7442, 0.25, 0.4874], ["Pd", "2e", 0.9621, 0.25, 0.085], ["Cu", "2e", 0.4564, 0.25, 0.5828]], "relaxed_in": "r²SCAN", "before_relaxation": {"source": "a calculated one from the Alexandria database", "space_group": "P2_1/m", "cell": {"a": 7.475, "b": 4.535, "c": 9.757, "beta": 110.14}, "sites": [["Mg", "2e", 0.0481, 0.25, 0.3869], ["Mg", "2e", 0.2827, 0.25, 0.9861], ["Mg", "2e", 0.858, 0.25, 0.7807], ["Pd", "2e", 0.1636, 0.25, 0.679], ["Pd", "2e", 0.3586, 0.25, 0.2932], ["Pd", "2e", 0.5636, 0.25, 0.8649], ["Pd", "2e", 0.6593, 0.25, 0.1763], ["Pd", "2e", 0.7476, 0.25, 0.4852], ["Pd", "2e", 0.9648, 0.25, 0.0807], ["Cu", "2e", 0.4584, 0.25, 0.578]]}}, "notes_on_the_results": {"notes": ["No lower state came from starting with parallel spins.", "Its electrons could fill whole bands, but these overlap the next by at least 1.42 eV."]}, "run_times": {"relaxation_and_ground_state": ["The learned potential PET-MAD, first guess at the structure, which DFT may not use (20 atoms): 22 s on 4 vCPUs (AMD EPYC).", "r²SCAN single point (20 atoms, 36 k-points, spin-polarised): 43 s on 4 vCPUs (Intel Xeon).", "r²SCAN single point, 4 runs (20 atoms): from 11 s (288 k-points) to 32 s (120 k-points, spin-polarised, light settings) on 16 vCPUs, summing to 80 s.", "r²SCAN relaxation (20 atoms, 120 k-points, 4 steps): 10 s on 16 vCPUs (AMD EPYC).", "r²SCAN single point with band energies (20 atoms, 144 k-points, bands at 234 k-points): 83 s on 16 vCPUs (Intel Xeon).", "Together these used 50 vCPU-minutes."]}}